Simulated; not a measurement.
{"property": "formation energy and charge levels of a defect in a 2D semiconductor or insulator", "host": "monolayer PtS₂ (1T)", "formula": "PtS2", "defect": "Mg on a site of Pt", "symbol": "Mg_Pt", "series": ["Atoms on a site of Pt, in monolayer PtS₂, with what is put in changing", "Monolayers with Mg on the site of a cation, with the host changing"], "method": "Plane-wave PAW DFT in our DFT code, on a free-standing monolayer that repeats only in its plane, with no symmetry and no vibrations. r²SCAN+rVV10 made 64 rough relaxations in a cell of 36 sites at one k-point, from different sites, remade bonds, random moves and net spins, and from the lowest neutral shapes among 120 relaxations in a learned potential. The search had no starts from the learned potential PET-MAD. In 3,051 other cases its starts gave a neutral form over 0.1 eV (4% of a typical gap) below the other first starts' in 1.0%, and such a form of another defect in 2.4%. That test covered only neutral states. r²SCAN+rVV10 relaxed the lowest few at each charge in the main cell of 75 sites at Γ, and HSE06, which has no dispersion here, relaxed the lowest few of those, and each charge's shape at the next. r²SCAN+rVV10 also tried HSE06's lowest. rev-vdW-DF2 relaxed only r²SCAN+rVV10's lowest, or failing that HSE06's. Each of these three functionals has its own lattice, which is held. Forces were brought under 0.025 eV/Å. The charges from −2 to +2 were tried. The screened hybrid is a single point on HSE06's structure. It is r²SCAN with a share of exact exchange that follows the sheet's calculated screening, from 7% at short range to 100% at long range. Spin–orbit coupling is only in the values that name it, which are single points with any moment along the normal. Each listed charge's lowest state in the main cell was tested by our DFT code's search for lower electronic states. A charged cell is corrected to a lone defect by our own form of the dielectric-slab correction (after Komsa and others, Phys. Rev. X 4, 031044), with r²SCAN+rVV10's static polarisabilities and the far atoms' potentials. The large cell has 192 sites. VASP 6.6.1 repeated r²SCAN+rVV10's structures as single points.", "lab_check_and_known_error": "This kind missed its lab check for levels, sites and ionisation energies, and passed it for the type of doping. The levels were measured by tunnelling in Mo and W dichalcogenides on substrates, while these sheets are free, and are themselves uncertain by 0.1 to 0.35 eV. With spin–orbit shifts added, HSE06's one-electron levels missed 21 measured depths by 0.30 eV on average (14% of the gap, against a mark of 10%), mostly by being shallower, and ordered 87% of clearly different pairs rightly. Its charge transition levels missed 12 by 0.29 eV (15%), the screened hybrid's by 0.27 (14%), and both ordered only 55% rightly. HSE06 had the measured type of doping in 24 of 26 cases, and the site, shape or spin in 10 of 14, some of them measured on thicker crystals, and two hosts' ionisation energies missed by 3% on average. Before doubtful measurements were set aside those were 25 of 29, 10 of 15 and, for three hosts, 6%. No formation energy was checked against a measurement. In r²SCAN+rVV10, and mostly in Mo and W dichalcogenides, a cell about twice as large moved formation energies and levels by 0.02 eV on average (under 1% of the mean energy or gap), though a shallow carrier's can move by 0.2. In that functional VASP repeated 49 formation energies to 0.02 eV on average (0.7% of their mean size), and 99 levels to under 0.01 eV (0.3% of the gap). In 59 cases from across this kind, a search with three times the starts found an HSE06 state that was over 0.1 eV lower (4% of a typical gap) at 10 of 195 charges, by up to 0.85 eV, though at none in a Mo or W dichalcogenide.", "definitions": "A defect counts as named while its guests stay near their sites and no other atom leaves its own by most of a bond. Other defects of the same atoms, such as swaps, weren't searched in full. Charge transition levels are thermodynamic, between the lowest shapes and spins found at each charge, and include the weakly screened energy of charging a sheet in vacuum. Of the band gaps, only the screened hybrid's and G₀W₀'s have that energy too, so a level just beyond another method's edge (a negative depth) can be inside a free sheet's gap. The screened hybrid's depths can be a few tenths of an eV too large, as its gap is mostly wider than G₀W₀'s and lacks spin–orbit coupling. A substrate or a dielectric would narrow the gap, and make donors and acceptors shallower. A carrier spreads over the cell if its mean weight on the outer half of the atoms is over 60% of that on all. A charge that is only such a carrier isn't counted, and a method that doesn't hold a charge has no value for its levels. A defect that is positive at mid-gap acts as a donor, and one that is negative as an acceptor, while a neutral one may still be a deep trap. There two charges are given where a level lies within 0.1 eV, and a neutral defect's spread carrier counts as given up. The screening length is 2π times the in-plane polarisability. One-electron levels are Kohn–Sham eigenvalues above that method's valence band, aligned by the far atoms with no charge correction. They're among the ten bands on either side of the last filled one, less those that spread over the cell. Without spin or spin–orbit coupling each holds two electrons. HSE06's solid reservoirs have r²SCAN+rVV10's cells, which are scaled to its own minimum unless they hold layers, chains or molecules. In a limit that is rich in one of the host's elements, the monolayer sets the other's, and no further compound is considered. A method in which the monolayer is unstable against its elements has no such limits. Heights count from the bent sheet, and nearest atoms are in Å from the defect's middle, with z along the normal. Moments are Hirshfeld's. A small v is a vacancy.", "notes": ["HSE06 suits metals poorly, so its formation energies that rest on metallic Pt are less sure, though the levels don't rest on that. In HSE06, r²SCAN+rVV10 and rev-vdW-DF2 that metal has a cohesion of about 4.9, 6.1 and 5.9 eV an atom.", "Mg_Pt(+1) is counted, in r²SCAN+rVV10 and the runs that start from it, with a net spin of 1 μB.", "Mg_Pt(+1) has another spin within 0.05 eV in HSE06, so its spin is undecided.", "Mg_Pt(+1) has its Mg 0.00 Å from the site in r²SCAN+rVV10, from which rev-vdW-DF2 starts, against HSE06's 0.61.", "Mg_Pt(0) has its Mg 0.00 Å from the site in r²SCAN+rVV10, from which rev-vdW-DF2 starts, against HSE06's 0.52.", "Mg_Pt(-1) has its Mg 0.01 Å from the site in r²SCAN+rVV10, from which rev-vdW-DF2 starts, against HSE06's 0.21.", "At the charge +2, HSE06 didn't hold a further hole at the defect."], "host_values": {"lattice_constants_Å": {"HSE06": [3.525], "r²SCAN+rVV10": [3.524], "rev-vdW-DF2": [3.551]}, "bonds_in_HSE06_Å": {"Pt–S": [2.38]}, "band_gap_eV": {"HSE06": 2.69, "screened hybrid": 3.16, "r²SCAN+rVV10": 2.06, "rev-vdW-DF2": 1.76, "r²SCAN+rVV10 with spin–orbit coupling": 2.02, "G₀W₀ from r²SCAN, on HSE06's structure": 3.03}, "valence_band_from_the_vacuum_eV": {"HSE06": -7.02, "screened hybrid": -7.26, "r²SCAN+rVV10": -6.68, "rev-vdW-DF2": -6.56, "r²SCAN+rVV10 with spin–orbit coupling": -6.6}, "static_screening_length_in_r²SCAN+rVV10_Å": 37.1, "carriers_trapped_by_the_perfect_sheet": {"about": "In the same cells and methods, the sheet with no defect was searched for a pair of holes or of electrons that traps itself, from joined atoms and broken bonds, and in HSE06 for a single carrier, from a few distortions. A positive depth means that they are lower trapped than in the band, and a negative one that the state is metastable. No barrier to trapping was calculated, and none of this was checked against a measurement.", "states": [{"carriers": "an electron", "structure_in_HSE06": "No bond is made or broken. The largest moment is 0.37 μB, on Pt.", "transition": "(0/-1)", "below_the_conduction_band_eV": {"HSE06": -0.29, "screened hybrid": 0.0}}, {"carriers": "a hole", "structure_in_HSE06": "No bond is made or broken. The largest moment is 0.27 μB, on S.", "transition": "(+1/0)", "above_the_valence_band_eV": {"HSE06": -0.38}}]}, "formation_energy_eV_per_formula_unit": {"HSE06": -1.43, "r²SCAN+rVV10": -1.1, "rev-vdW-DF2": -0.99}}, "formation_energy_when_neutral_eV": {"from hcp Mg and fcc Pt": {"r²SCAN+rVV10 in the large cell": 0.28}, "on the two limits": "They are lower bounds, since a guest's own compounds with the host's elements may form first, which can raise them by several eV.", "S-rich, with Mg from hcp Mg": {"HSE06": -0.47, "r²SCAN+rVV10": -0.9, "rev-vdW-DF2": -0.9}}, "charge_with_the_Fermi_level_at_mid_gap": {"HSE06": "-1", "screened hybrid": "-1", "r²SCAN+rVV10": "-1", "rev-vdW-DF2": "0 or -1"}, "charges_stable_within_the_gap": {"HSE06": [0, -1, -2], "screened hybrid": [1, 0, -1, -2]}, "charge_transition_levels": [{"transition": "(+1/0)", "caution": "Some of these results are doubtful; see the notes after them.", "from_the_vacuum_eV": {"HSE06": -7.11, "screened hybrid": -7.11, "r²SCAN+rVV10": -6.87, "rev-vdW-DF2": -6.75, "r²SCAN+rVV10 with spin–orbit coupling": -6.8, "r²SCAN+rVV10 in the large cell": -6.87, "r²SCAN+rVV10 in VASP": -6.88}, "above_the_valence_band_eV": {"HSE06": -0.09, "screened hybrid": 0.15, "r²SCAN+rVV10": -0.19, "rev-vdW-DF2": -0.18, "r²SCAN+rVV10 with spin–orbit coupling": -0.21, "r²SCAN+rVV10 in the large cell": -0.19}, "below_the_conduction_band_eV": {"HSE06": 2.78, "screened hybrid": 3.01, "r²SCAN+rVV10": 2.25, "rev-vdW-DF2": 1.95, "r²SCAN+rVV10 with spin–orbit coupling": 2.22, "r²SCAN+rVV10 in the large cell": 2.25}, "notes_on_the_results": {"caution": ["At the charge +1, r²SCAN+rVV10 has another shape or spin than HSE06, and rev-vdW-DF2 starts from that."]}}, {"transition": "(0/-1)", "from_the_vacuum_eV": {"HSE06": -5.92, "screened hybrid": -5.89, "r²SCAN+rVV10": -5.79, "rev-vdW-DF2": -5.74, "r²SCAN+rVV10 with spin–orbit coupling": -5.79, "r²SCAN+rVV10 in the large cell": -5.82, "r²SCAN+rVV10 in VASP": -5.8}, "above_the_valence_band_eV": {"HSE06": 1.1, "screened hybrid": 1.38, "r²SCAN+rVV10": 0.89, "rev-vdW-DF2": 0.82, "r²SCAN+rVV10 with spin–orbit coupling": 0.8, "r²SCAN+rVV10 in the large cell": 0.86}, "below_the_conduction_band_eV": {"HSE06": 1.59, "screened hybrid": 1.78, "r²SCAN+rVV10": 1.17, "rev-vdW-DF2": 0.94, "r²SCAN+rVV10 with spin–orbit coupling": 1.21, "r²SCAN+rVV10 in the large cell": 1.2}}, {"transition": "(-1/-2)", "from_the_vacuum_eV": {"HSE06": -5.05, "screened hybrid": -4.96, "r²SCAN+rVV10": -4.77, "rev-vdW-DF2": -4.73, "r²SCAN+rVV10 with spin–orbit coupling": -4.74, "r²SCAN+rVV10 in the large cell": -4.83, "r²SCAN+rVV10 in VASP": -4.78}, "above_the_valence_band_eV": {"HSE06": 1.96, "screened hybrid": 2.31, "r²SCAN+rVV10": 1.91, "rev-vdW-DF2": 1.83, "r²SCAN+rVV10 with spin–orbit coupling": 1.86, "r²SCAN+rVV10 in the large cell": 1.85}, "below_the_conduction_band_eV": {"HSE06": 0.72, "screened hybrid": 0.85, "r²SCAN+rVV10": 0.16, "rev-vdW-DF2": -0.07, "r²SCAN+rVV10 with spin–orbit coupling": 0.16, "r²SCAN+rVV10 in the large cell": 0.21}}], "agreement_of_the_methods": "HSE06, r²SCAN+rVV10 and rev-vdW-DF2 agree on the sign of the formation energy from the elements, and span 0.87 eV, or 91% of the largest. HSE06, screened hybrid, r²SCAN+rVV10 and rev-vdW-DF2 agree on its charge at mid-gap, though a level lies close to there. From the vacuum, the 4 functionals' (+1/0) levels span 0.36 eV, or 13% of HSE06's gap. From the vacuum, the 4 functionals' (0/-1) levels span 0.18 eV, or 7% of HSE06's gap. From the vacuum, the 4 functionals' (-1/-2) levels span 0.32 eV, or 12% of HSE06's gap.", "states": [{"charge": 1, "method": "HSE06", "net_spin_μB": 3, "structure": "One Mg lies 0.54 Å along the normal and 0.28 Å sideways from a site of Pt, with 6 S at 2.41 (×2), 2.50, 2.69 and 2.77 (×2) Å.", "largest_moments_μB": ["S 0.56", "S 0.56", "S 0.45", "S 0.40", "Pt 0.08", "Pt 0.08", "Pt 0.08"], "Bader_charges_e": ["Mg +1.65"], "one_electron_levels_in_the_gap_eV": {"HSE06": ["0.62: down, empty, 80% on S, 17% on Pt", "0.90: down, empty, 79% on S, 18% on Pt", "0.96: down, empty, 84% on S, 14% on Pt"], "r²SCAN+rVV10 with spin–orbit coupling": ["0.06: filled", "0.20 (×2): empty", "0.30: empty"]}, "charge_correction_eV": 0.8, "nearest_atoms": ["Mg 0.00 0.00 -0.62", "S 1.98 -0.90 1.09", "S 0.22 2.17 1.09", "S 0.22 -2.23 -1.52", "S -1.82 1.31 -1.52", "S 2.09 1.21 -1.28", "S -1.69 -0.98 1.23", "Pt -1.53 -2.92 -0.06", "Pt -3.30 0.13 -0.06", "Pt -1.52 3.18 -0.08", "Pt 2.00 -2.91 -0.08", "Pt 3.78 0.13 -0.02", "Pt 2.01 3.21 -0.02"], "next_states_found": [{"higher_by_eV": {"HSE06": 0.04}, "net_spin_μB": 1, "structure": "One Mg lies 0.82 Å along the normal and 0.06 Å sideways from a site of Pt, with 5 S at 2.41 (×2), 2.43, 2.77 and 2.92 Å. From it, that site's other neighbours are 1 S at 3.02 Å. Its moments are opposed (a broken-symmetry state), so this isn't a true gap between multiplets."}, {"higher_by_eV": {"HSE06": 0.05}, "net_spin_μB": 3, "structure": "One Mg lies 0.76 Å along the normal from a site of Pt, with 6 S at 2.41 (×3), 2.82 and 2.84 (×2) Å."}]}, {"charge": 0, "method": "HSE06", "net_spin_μB": 2, "structure": "One Mg lies 0.52 Å along the normal from a site of Pt, with 6 S at 2.46 (×3) and 2.75 (×3) Å.", "largest_moments_μB": ["S 0.41", "S 0.41", "S 0.41", "Pt 0.06", "Pt 0.06", "Pt 0.06", "Pt 0.06"], "Bader_charges_e": ["Mg +1.65"], "one_electron_levels_in_the_gap_eV": {"HSE06": ["0.01 (×2): up, filled, 78% on S, 19% on Pt", "0.06: down, filled, 83% on S, 14% on Pt", "0.98 (×2): down, empty, 78% on S, 19% on Pt"], "r²SCAN+rVV10 with spin–orbit coupling": ["0.04 (×2): filled", "0.11: filled", "0.21: filled", "0.37: empty", "0.48: empty"]}, "nearest_atoms": ["Mg 0.00 0.00 -0.60", "S -1.81 -1.05 1.18", "S 1.82 -1.05 1.18", "S 0.00 2.10 1.18", "S 0.00 -2.30 -1.48", "S -1.99 1.15 -1.48", "S 1.99 1.15 -1.48", "Pt -1.76 3.04 -0.06", "Pt 1.76 -3.04 -0.06", "Pt 3.51 0.00 -0.06", "Pt 1.76 3.04 -0.06", "Pt -1.76 -3.04 -0.06", "Pt -3.51 0.00 -0.06"], "next_states_found": [{"higher_by_eV": {"HSE06": 0.08}, "net_spin_μB": 0, "structure": "One Mg lies 0.54 Å along the normal and 0.17 Å sideways from a site of Pt, with 6 S at 2.44 (×2), 2.47, 2.53 and 2.92 (×2) Å. Its moments are opposed (a broken-symmetry state), so this isn't a true gap between multiplets."}, {"higher_by_eV": {"HSE06": 0.26}, "net_spin_μB": 0, "structure": "One Mg lies on a site of Pt, with 6 S at 2.54 (×4) and 2.63 (×2) Å."}]}, {"charge": -1, "method": "HSE06", "net_spin_μB": 1, "structure": "One Mg lies 0.19 Å along the normal and 0.09 Å sideways from a site of Pt, with 6 S at 2.49, 2.53 (×3), 2.55 and 2.78 Å.", "largest_moments_μB": ["S 0.40", "S 0.06", "Pt 0.06", "Pt 0.06", "S 0.06"], "Bader_charges_e": ["Mg +1.66"], "one_electron_levels_in_the_gap_eV": {"HSE06": ["0.09: up, filled, 85% on S, 13% on Pt", "0.17: up, filled, 83% on S, 14% on Pt", "0.34 (×2): up, filled, 76% on S, 20% on Pt", "0.14: down, filled, 86% on S, 12% on Pt", "0.24 (×2): down, filled, 82% on S, 15% on Pt", "0.47: down, filled, 77% on S, 19% on Pt", "1.00: down, empty, 76% on S, 20% on Pt"], "r²SCAN+rVV10 with spin–orbit coupling": ["0.03 (×2): filled", "0.07: filled", "0.16 (×2): filled", "0.26: filled", "0.32: filled", "0.43 (×2): filled", "0.62: empty"]}, "charge_correction_eV": 0.84, "nearest_atoms": ["Mg 0.00 0.00 -0.22", "S 1.76 -1.13 1.23", "S -0.10 2.09 1.24", "S 1.88 1.09 -1.43", "S -0.08 -2.26 -1.34", "S -2.00 1.06 -1.34", "S -2.00 -1.15 1.33", "Pt 1.68 3.00 -0.06", "Pt 3.44 -0.05 -0.06", "Pt -1.83 -3.08 0.03", "Pt -3.59 -0.04 0.03", "Pt -1.86 3.02 -0.03", "Pt 1.69 -3.12 -0.03"]}, {"charge": -2, "method": "HSE06", "net_spin_μB": 0, "structure": "One Mg lies on a site of Pt, with 6 S at 2.54 Å.", "Bader_charges_e": ["Mg +1.67"], "one_electron_levels_in_the_gap_eV": {"HSE06": ["0.01 (×3): filled, 82% on S, 18% on Pt", "0.30: filled, 88% on S, 10% on Pt", "0.40 (×2): filled, 84% on S, 13% on Pt", "0.60 (×2): filled, 75% on S, 21% on Pt"], "r²SCAN+rVV10 with spin–orbit coupling": ["0.06 (×2): filled", "0.25 (×2): filled", "0.41 (×4): filled", "0.59 (×2): filled", "0.71 (×2): filled"]}, "charge_correction_eV": 3.32, "nearest_atoms": ["Mg 0.00 0.00 0.00", "S 0.00 2.19 1.30", "S 1.89 -1.09 1.30", "S -1.89 -1.09 1.30", "S 1.89 1.09 -1.30", "S 0.00 -2.19 -1.30", "S -1.89 1.09 -1.30", "Pt -1.77 3.06 0.00", "Pt 1.77 -3.06 0.00", "Pt 3.53 0.00 0.00", "Pt 1.77 3.06 0.00", "Pt -1.77 -3.06 0.00", "Pt -3.53 0.00 0.00"]}], "lowest_neutral_shapes_of_the_search": [{"method": "r²SCAN+rVV10, roughly, in the small cell", "above_the_lowest_eV": 0.0, "net_spin_μB": 2, "structure": "One Mg lies 0.28 Å along the normal from a site of Pt, with 6 S at 2.49 (×2), 2.53 and 2.66 (×3) Å."}, {"method": "r²SCAN+rVV10, roughly, in the small cell", "above_the_lowest_eV": 0.76, "net_spin_μB": 0, "structure": "One Mg lies 0.42 Å along the normal and 0.13 Å sideways from a site of Pt, with 6 S at 2.46 (×2), 2.56 (×2), 2.64 and 2.66 Å. Of the host's atoms, these have drawn together: S–S from 3.52 to 2.19 Å. Of the host's atoms, these have drawn apart: Pt–S from 2.39 to 3.09 Å and Pt–S from 2.39 to 3.14 Å."}], "run_times": ["r²SCAN+rVV10 single point in our DFT code (36 atoms): 13 s on 4 vCPUs (AMD EPYC).", "r²SCAN+rVV10 rough relaxations of the search, up to eight in turn, in our DFT code, 15 runs (36 atoms): 32 to 1,105 s each on 4 vCPUs (AMD EPYC 9755).", "relaxations with a learned potential, and not DFT (36 atoms): 5 s on one shared H100.", "r²SCAN+rVV10 single point in our DFT code, 6 runs (75 atoms): 23 to 164 s each on 16 vCPUs (AMD EPYC, AMD EPYC 9755, Intel Xeon 6975P-C).", "r²SCAN+rVV10 relaxation in our DFT code, 12 runs (75 atoms): 57 to 328 s each on 16 vCPUs (AMD EPYC 9755).", "HSE06 single point in our DFT code (75 atoms): 12 s on one H200.", "HSE06 relaxation in our DFT code, 17 runs (75 atoms): 11 to 36 s each on one H100.", "HSE06 search for a lower electronic state in our DFT code, 5 runs (75 atoms): 20 to 29 s each on one H100.", "r²SCAN+rVV10 search for a lower electronic state in our DFT code, 5 runs (75 atoms): 201 to 990 s each on 16 vCPUs (AMD EPYC 9755).", "screened hybrid single point in our DFT code (75 atoms): 20 s on one H200.", "screened hybrid single point with a search for a lower electronic state in our DFT code, 4 runs (75 atoms): 31 to 64 s each on one H100.", "rev-vdW-DF2 single point in our DFT code (75 atoms): 12 s on 16 vCPUs (AMD EPYC).", "rev-vdW-DF2 relaxation with a search for a lower electronic state in our DFT code, 4 runs (75 atoms): 62 to 173 s each on 16 vCPUs (AMD EPYC 9755).", "r²SCAN+rVV10 spin–orbit single point in our DFT code (75 atoms): 12 s on one H200.", "r²SCAN+rVV10 spin–orbit single point with a search for a lower electronic state in our DFT code, 4 runs (75 atoms): 14 to 84 s each on one H100.", "r²SCAN+rVV10 single point in our DFT code (192 atoms): 13 s on one H200.", "r²SCAN+rVV10 relaxation in our DFT code, 4 runs (192 atoms): 19 to 22 s each on one H100."]}